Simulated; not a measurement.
{"formula": "VPt6Sb", "space_group": "P4/mmm", "property": "plasma frequency and Fermi velocity", "method": {"name": "r²SCAN", "program": "The DFT code and BoltzTraP2 26.3.1", "known_error": "In our tests on 28 metals, its plasma frequencies missed the measured ones by 13% in the median and were mostly too high, most of all in the magnets Fe and FeSn, at 1.7 and 2.6 times the measured."}, "notes": ["BoltzTraP2 interpolated the bands from 1014 irreducible k-points. The sums over the Fermi surface are at 300 K, without spin–orbit coupling. The plasma frequency is Drude's, unscreened. All electrons are taken to have one mean free path λ, which isn't calculated. Correlations that make electrons heavier are left out.", "These are the figures of the magnetic order that is given, and can change much with that order.", "The remaining notes are on the crystal's structure and ground state.", "r²SCAN can give a metal moments that are too large, or that the real one lacks, and can choose the wrong order."], "values": {"plasma_frequency_eV": 2.95, "rms_fermi_velocity_1e5_m_per_s": 2.8, "resistivity_times_mean_free_path_1e-16_ohm_m2": 17.5, "lowest_plasma_frequency_eV": 2.78, "highest_plasma_frequency_eV": 3.26, "resistivity_times_mean_free_path_along_best_axis_1e-16_ohm_m2": 15.5, "resistivity_times_mean_free_path_along_worst_axis_1e-16_ohm_m2": 18.7, "spin_polarisation_of_current_percent": 34}, "structure": {"cell": {"a": 3.965, "c": 8.019}, "sites": [["V", "1a", 0, 0, 0], ["Pt", "1c", 0.5, 0.5, 0], ["Pt", "1d", 0.5, 0.5, 0.5], ["Pt", "4i", 0, 0.5, 0.2377], ["Sb", "1b", 0, 0, 0.5]], "relaxed_in": "r²SCAN", "starting_structure": "a calculated one from the Alexandria database"}, "ground_state": {"method": "r²SCAN", "program": "dft", "energy_above_hull_meV_per_atom": 72, "magnetic_order": "ferromagnetic"}, "notes_on_the_results": {"notes": ["The plasma frequency is 2.78 eV in the ab plane and 3.26 along c, with a root mean square of 2.95.", "The resistivity times λ is 18.7 × 10⁻¹⁶ Ω m² in the ab plane and 15.5 along c, with a harmonic mean of 17.5.", "The mean plasma frequency is 2.42 eV for the majority spin and 1.69 eV for the minority spin, which add in squares. In these sums the two spins have 0.45 and 0.22 states per eV and atom, with root-mean-square velocities of 2.81 and 2.80 × 10⁵ m/s. With one relaxation time, the current's spin polarisation is 34%, in favour of the majority spin."]}, "run_times": {"this_property": ["r²SCAN single point with band energies, 8 runs (8 atoms, 726 k-points, spin-polarised): from 15 s (bands at 72 k-points) to 65 s (bands at 320 k-points) on 16 vCPUs, summing to 5.5 min.", "BoltzTraP2, band interpolation and Boltzmann transport, 4 runs (8 atoms, 14 bands): from 4 s (72 irreducible k-points) to 11 s (1,014 irreducible k-points) on 4 vCPUs (Intel Xeon), summing to 26 s.", "Together these used 90 vCPU-minutes."]}}